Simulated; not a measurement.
{"formula": "BN", "space_group": "P6_3/mmc", "property": "a dopant's or impurity's charge states, levels and formation energy", "of": {"defect": "Sc on B's site"}, "series": ["Guests on B's site in BN (P6_3/mmc)", "Sc on B's site in different crystals"], "results": {"r²SCAN+rVV10": {"method": {"name": "r²SCAN+rVV10 supercell at one k-point, searched from several starting structures in PBEsol, corrected for its size, and set against HSE06's band edges, with the energies of the states that are stable or nearly so from a larger supercell of 200 atoms", "program": "VASP 6.6.1 for the supercells and the alignment of the band edges, and our DFT code for the host's permittivities, gap in HSE06 and competing phases, with our own scripts for the search, the relaxations and the size correction", "known_error": "As it's run here, against 16 measured levels of s and p elements on a site (12 in Si or Ge), this method was 0.09 eV off on average, or 7% of the gap (34% at worst), where guessing mid-gap is 31% off. That passed our mark. It gave no value for 2 more. The tests of the method as it's run here weren't blind: the calculation, and our rules for which values count, were refined after results on those cases had been seen, though nothing was fitted to them. Localised holes have come out as much as 0.8 eV too deep, which for Zn in Ga₂O₃ was 108% of the measured depth. Formation energies were checked only for 8 interstitial 3d metals in Si, and were 0.43 eV (16%) from measured ones on average, and mostly too low.", "formation_energies": "They are VASP's, all lowered by 0.14 eV, which is our DFT code's difference from it on single points at a charge of 0, each with its own elements. That is because VASP's PAW files here are lighter."}, "values": {"host_band_gap_in_HSE06_eV": 5.51, "stable_charges": [1, 0, -1], "transition_levels": [{"charges": "+1/0", "rests_on": "the carrier's orbital in the distorted cell without it, which avoids self-interaction", "above_valence_band_eV": 0.89, "below_conduction_band_eV": 4.63, "kind": "hole localised at the defect"}, {"charges": "0/-1", "above_valence_band_eV": 4.97, "below_conduction_band_eV": 0.55}], "formation_energy_with_fermi_level_at_valence_band_top_eV": {"+1": 3.27, "0": 4.16, "-1": 9.13, "-2": 15.0}, "formation_energy_with_fermi_level_in_mid_gap_eV": 4.16, "growth_for_these_energies": {"favours_the_defect": "most", "chemical_potentials_from_elements_at_0_K_eV": {"Sc": -2.06, "B": -0.35}, "in_equilibrium_with": ["solid ScN from the Materials Project"]}, "unpaired_electrons": {"+1": 1, "0": 0, "-1": 1}}, "bader_charges": {"method": "Bader's partition of r²SCAN+rVV10's density in our DFT code, on VASP's structures and spins, in units of e. They are usually much smaller than formal charges.", "by_the_cell's_charge": {"0": {"guest": 1.83, "atom_that_it_replaces": 2.31, "nearest_neighbours": [{"element": "N", "count": 3, "mean_charge": -2.12, "in_the_perfect_crystal": -2.31}]}, "−1": {"guest": 1.76, "atom_that_it_replaces": 2.31, "nearest_neighbours": [{"element": "N", "count": 4, "mean_charge": -2.21, "in_the_perfect_crystal": -2.31}]}}}, "second_code": {"method": "Our DFT code repeated the stable states in r²SCAN+rVV10 as single points on VASP's structures and spins, with its own PAW files and its own energies of the elements. It then searched each for a lower electronic state, with the spin free and the atoms held. The structures, the band edges, any change in a larger supercell and any hydrogen-like estimate are taken from the first calculation, so those aren't checked. For a localised carrier only the closed shell at its structure was repeated, since its energy is taken from that.", "levels_above_valence_band": {"(+1/0)": {"VASP_eV": 0.89, "dft_eV": 0.85, "difference_as_percent_of_the_gap": -0.7}, "(0/−1)": {"VASP_eV": 4.97, "dft_eV": 4.95, "difference_as_percent_of_the_gap": -0.3}}, "formation_energy_from_the_elements_in_mid_gap": {"VASP_eV": 2.59, "dft_eV": 2.45, "difference_as_percent": -5.4}, "search_by_charge": {"0": "It found no state more than 0.05 eV lower.", "−1": "It found no state more than 0.05 eV lower."}}, "g0w0": {"method": "Our DFT code ran G₀W₀ from r²SCAN, without spin–orbit coupling, on the host's own cell, with a k-mesh of 6×6×2, and on the defect's closed shells, with the supercell's 96 sites and one k-point. A closed shell's quasiparticle gives the level with the atoms held, and our own code corrects that for the cell's size, taking its charge as a point. VASP's energy of the relaxation that follows is added where an electron leaves, and subtracted where one arrives. A level that takes several electrons at once is the mean of its steps. These levels weren't converged in the cell's size or checked against measurements, and a d or f level can depend strongly on the functional from which G₀W₀ starts.", "host's_gap_eV": 6.34, "levels": {"(0/−1)": {"r²SCAN+rVV10's_level_as_percent_of_HSE06's_gap": 90, "G₀W₀'s_level_above_its_valence_band_eV": 5.59, "as_percent_of_its_gap": 88, "steps": [{"from_charge": 0, "to_charge": -1, "G₀W₀'s_level_with_the_atoms_held_eV": 6.13, "r²SCAN+rVV10's_relaxation_energy_eV": 0.5, "change_in_a_larger_supercell_eV": -0.04}]}}}}, "HSE06": {"method": {"name": "HSE06 supercell at one k-point, with the atoms relaxed from where r²SCAN+rVV10 left them after a search in PBEsol, and corrected for its size, with r²SCAN+rVV10's changes of energy in a larger supercell of 200 atoms", "program": "Our DFT code, after the semilocal runs in VASP 6.6.1, with our own scripts for the search, the relaxations and the size correction", "known_error": "As it's run here, against 18 measured levels of s and p elements on a site (13 in Si or Ge), this method was 0.08 eV off on average, or 9% of the gap (36% at worst), and mostly too high, where guessing mid-gap is 32% off. That passed our mark. The tests of the method as it's run here weren't blind: the calculation, and our rules for which values count, were refined after results on those cases had been seen, though nothing was fitted to them. It usually binds a localised hole less deeply than the study in r²SCAN does."}, "values": {"host_band_gap_eV": 5.51, "stable_charges": [1, 0, -1], "transition_levels": [{"charges": "+1/0", "above_valence_band_eV": 0.36, "below_conduction_band_eV": 5.15}, {"charges": "0/-1", "above_valence_band_eV": 5.01, "below_conduction_band_eV": 0.5}], "capture_of_a_carrier": {"charge_before": -1, "captures": "hole", "zero_phonon_line_eV": 5.01, "relaxation_energy_eV": 0.96, "mean_phonon_energy_meV": 109, "huang_rhys_factor": 8.8, "classical_barrier_to_nonradiative_capture_eV": 4.24, "emission_peak_if_radiative_eV": 4.05, "emission_width_at_300_K_eV": 0.78}}}, "DD-RSH-CAM": {"method": {"name": "DD-RSH-CAM supercell at one k-point, with the atoms relaxed from where r²SCAN+rVV10 left them after a search in PBEsol, and corrected for its size, with r²SCAN+rVV10's changes of energy in a larger supercell of 200 atoms", "program": "Our DFT code, after the semilocal runs in VASP 6.6.1, with our own scripts for the search, the relaxations and the size correction", "known_error": "As it's run here, against 16 measured levels of s and p elements on a site (13 in Si or Ge), this method was 0.10 eV off on average, or 10% of the gap (42% at worst), and mostly too high, where guessing mid-gap is 31% off. That passed our mark. It gave no value for 2 more. The tests of the method as it's run here weren't blind: the calculation, and our rules for which values count, were refined after results on those cases had been seen, though nothing was fitted to them. Localised holes have come out over 1 eV too deep, which for Li in MgO is over 150% of the measured depth."}, "values": {"host_band_gap_eV": 6.73, "stable_charges": [1, 0, -1], "transition_levels": [{"charges": "+1/0", "above_valence_band_eV": 1.03, "below_conduction_band_eV": 5.7}, {"charges": "0/-1", "above_valence_band_eV": 5.76, "below_conduction_band_eV": 0.97}], "capture_of_a_carrier": {"charge_before": 1, "captures": "electron", "zero_phonon_line_eV": 5.7, "relaxation_energy_eV": 0.78, "mean_phonon_energy_meV": 119, "huang_rhys_factor": 6.6, "classical_barrier_to_nonradiative_capture_eV": 7.78, "emission_peak_if_radiative_eV": 4.92, "emission_width_at_300_K_eV": 0.72}}}}, "agreement": "The functionals r²SCAN+rVV10, HSE06 and DD-RSH-CAM agree that this defect can turn positive (a donor level) or negative (an acceptor level), and that it is stable at a charge of +1, 0 and −1. A level counts here however deep it is, and needn't dope the crystal. Of the levels that can be compared, (+1/0) differs most: r²SCAN+rVV10, HSE06 and DD-RSH-CAM put it 16%, 7% and 15% of the way up their gaps, and differ by 9% of the gap. These results aren't independent: the hybrids start from r²SCAN+rVV10's structures and spins, or from each other's, and try no other charge, and r²SCAN+rVV10 takes HSE06's band edges.", "formation_energy_from_the_elements_in_mid_gap": {"about": "The guest comes from its element at 0 K, and any atom that it replaces returns to its own, so no compound limits their chemical potentials. The Fermi level is in the middle of HSE06's gap, and each method has its own lowest charge there. The elements have r²SCAN's structures and magnetic orders in each method, but for weak moments and moves worth under 0.05 eV, and any change that r²SCAN found in a larger supercell is added in each. Unless it's noted otherwise, the r²SCAN and rev-vdW-DF2 values are VASP's, shifted by our DFT code's difference from it on single points in r²SCAN. The HSE06 value comes from the same code and supercells as its levels, with no dispersion forces. The rev-vdW-DF2 value comes from single points in VASP on r²SCAN's structures and spins, at each charge within 0.5 eV of the lowest in r²SCAN. HSE06's and rev-vdW-DF2's formation energies haven't been checked against measurements. HSE06's value rests on elemental Sc, and a hybrid is poorly suited to a metal with partly filled d bands.", "r²SCAN+rVV10": {"program": "VASP, shifted towards our DFT code", "charge": 0, "energy_eV": 2.45}, "HSE06": {"program": "our DFT code", "charge": 0, "energy_eV": 2.64, "by_charge_with_fermi_level_at_valence_band_top_eV": {"+1": 2.28, "0": 2.64, "−1": 7.65}}, "rev-vdW-DF2": {"program": "VASP, shifted towards our DFT code", "charge": 0, "energy_eV": 2.5}, "agreement": {"on_the_sign": "they agree", "spread_eV": 0.19, "spread_as_percent_of_the_mean_size": 8}}, "explaining_quantities": {"about": "These are for the first supercell, and the charges that came out stable, except those whose energy is only an estimate. Each functional relaxes from the last one's structure, and stops once it's predicted to gain under 8 meV more (16 in r²SCAN, after its first step), so distances may be a few hundredths of an Å off its own minimum, or still the last one's. One k-point can split bonds that should be equal, by as much as 6% for a soft centre in a narrow gap, and so a splitting of that size doesn't show a real distortion. A guest's move off its site may be false too. Orbitals are Kohn–Sham ones at the supercell's one k-point, which misses the band edges, and count from that functional's own valence-band top with no correction for the cell's charge, so they aren't transition levels. The nearest atoms needn't all be bonded.", "host_band_edges_on_r²SCAN+rVV10's_structure_with_the_mean_potentials_aligned": {"r²SCAN+rVV10": {"valence_band_top_eV": 0.0, "conduction_band_bottom_eV": 4.76}, "HSE06": {"valence_band_top_eV": -0.55, "conduction_band_bottom_eV": 4.96}}, "host_static_permittivity_in_r²SCAN_principal_values": [3.2, 6.3, 6.3], "r²SCAN+rVV10": {"moments_and_shares": "within VASP's atomic spheres", "nearest_atoms_of_the_replaced_atom_Å": {"N": [1.44, 1.44, 1.44]}, "by_charge": {"+1": {"nearest_atoms_Å": {"N": [1.95, 1.96, 2.07, 2.33]}, "guest_off_its_site_Å": 1.21, "largest_move_of_a_host_atom_Å": 0.28, "percent_of_the_trapped_carrier_on_the_guest": 10}, "0": {"no_atom_moved_in_this_functional": true, "nearest_atoms_Å": {"N": [1.94, 1.94, 1.95, 2.39]}, "guest_off_its_site_Å": 1.03, "largest_move_of_a_host_atom_Å": 0.19, "the_cell's_moment_μB": 0, "highest_filled_orbital": {"eV": 0.3, "percent_on_the_guest": 8}, "lowest_empty_orbital": {"eV": 4.49, "percent_on_the_guest": 38}}, "-1": {"nearest_atoms_Å": {"N": [1.97, 1.96, 2.01, 2.39]}, "guest_off_its_site_Å": 1.06, "largest_move_of_a_host_atom_Å": 0.38, "the_cell's_moment_μB": 1, "moment_on_the_guest_μB": 0.21, "highest_filled_orbital": {"eV": 3.53, "percent_on_the_guest": 32}, "lowest_empty_orbital": {"eV": 4.76, "percent_on_the_guest": 38}}}}, "HSE06": {"moments_and_shares": "Hirshfeld's and Voronoi's, in our DFT code", "nearest_atoms_of_the_replaced_atom_Å": {"N": [1.44, 1.44, 1.44]}, "by_charge": {"+1": {"nearest_atoms_Å": {"N": [1.94, 1.95, 2.06, 2.28]}, "guest_off_its_site_Å": 1.2, "largest_move_of_a_host_atom_Å": 0.24, "the_cell's_moment_μB": 1, "moment_on_the_guest_μB": 0.02, "highest_filled_orbital": {"eV": 0.05, "percent_on_the_guest": 2}, "lowest_empty_orbital": {"eV": 1.22, "percent_on_the_guest": 5}}, "0": {"nearest_atoms_Å": {"N": [1.94, 1.94, 1.94, 2.36]}, "guest_off_its_site_Å": 1.02, "largest_move_of_a_host_atom_Å": 0.2, "the_cell's_moment_μB": 0, "highest_filled_orbital": {"eV": 0.21, "percent_on_the_guest": 3}, "lowest_empty_orbital": {"eV": 5.3, "percent_on_the_guest": 17}}, "-1": {"nearest_atoms_Å": {"N": [1.96, 1.96, 1.99, 2.34]}, "guest_off_its_site_Å": 1.06, "largest_move_of_a_host_atom_Å": 0.38, "the_cell's_moment_μB": 1, "moment_on_the_guest_μB": 0.26, "highest_filled_orbital": {"eV": 3.81, "percent_on_the_guest": 20}, "lowest_empty_orbital": {"eV": 5.55, "percent_on_the_guest": 15}}}}, "DD-RSH-CAM": {"moments_and_shares": "Hirshfeld's and Voronoi's, in our DFT code", "nearest_atoms_of_the_replaced_atom_Å": {"N": [1.44, 1.44, 1.44]}, "by_charge": {"+1": {"nearest_atoms_Å": {"N": [1.93, 1.93, 2.08, 2.29]}, "guest_off_its_site_Å": 1.18, "largest_move_of_a_host_atom_Å": 0.23, "the_cell's_moment_μB": 1, "moment_on_the_guest_μB": 0.02, "highest_filled_orbital": {"eV": 0.01, "percent_on_the_guest": 2}, "lowest_empty_orbital": {"eV": 2.69, "percent_on_the_guest": 6}}, "0": {"nearest_atoms_Å": {"N": [1.93, 1.93, 1.93, 2.36]}, "guest_off_its_site_Å": 1.01, "largest_move_of_a_host_atom_Å": 0.19, "the_cell's_moment_μB": 0, "highest_filled_orbital": {"eV": 0.18, "percent_on_the_guest": 2}, "lowest_empty_orbital": {"eV": 6.55, "percent_on_the_guest": 14}}, "-1": {"nearest_atoms_Å": {"N": [1.96, 1.96, 1.98, 2.35]}, "guest_off_its_site_Å": 1.04, "largest_move_of_a_host_atom_Å": 0.39, "the_cell's_moment_μB": 1, "moment_on_the_guest_μB": 0.25, "highest_filled_orbital": {"eV": 3.93, "percent_on_the_guest": 19}, "lowest_empty_orbital": {"eV": 6.82, "percent_on_the_guest": 13}}}}}, "structure": {"host": {"relaxed_in": "r²SCAN+rVV10", "relaxed_by": "our DFT code", "cell": {"a": 2.501, "c": 6.529}, "sites": [["B", "2c", "1/3", "2/3", 0.25], ["N", "2d", "1/3", "2/3", 0.75]], "starting_structure": "a measured one from the Crystallography Open Database"}, "defect_in_r²SCAN+rVV10": {"supercell_vectors_Å": [[3.751, -6.497, 6.529], [-7.502, 0.0, 6.529], [-5.001, -8.662, 0.0]], "the_16_nearest_atoms_from_the_guest_by_charge_Å": {"+1": [["N", 1.32, -0.78, -1.21], ["N", -0.05, 1.57, -1.17], ["N", -1.39, -0.76, -1.34], ["N", -0.01, 0.02, 2.33], ["B", 1.26, -0.72, 2.33], ["B", -1.29, -0.71, 2.32], ["B", -0.02, 1.5, 2.33], ["B", 2.51, 0.0, -1.27], ["B", 1.22, 2.21, -1.27], ["B", 1.28, -2.18, -1.31], ["B", -1.28, 2.24, -1.28], ["B", -1.26, -2.19, -1.41], ["B", -2.57, 0.05, -1.38], ["N", 2.47, 1.45, -1.22], ["N", -0.01, -2.88, -1.35], ["N", -2.53, 1.49, -1.31]], "0": [["N", -1.38, -0.77, 1.13], ["N", -0.03, 1.58, 1.13], ["N", 1.35, -0.78, 1.17], ["N", -0.02, 0.01, -2.39], ["B", 1.27, -2.18, 1.15], ["B", -1.3, -2.17, 1.14], ["B", 1.23, 2.21, 1.15], ["B", 2.52, -0.01, 1.16], ["B", -2.56, 0.0, 1.13], ["B", -1.28, 2.22, 1.14], ["B", 1.25, -0.72, -2.41], ["B", -0.02, 1.48, -2.41], ["B", -1.29, -0.72, -2.41], ["N", -0.02, -2.88, 1.1], ["N", 2.48, 1.45, 1.11], ["N", -2.53, 1.46, 1.09]], "-1": [["N", 1.5, -0.74, -1.04], ["N", 0.11, 1.65, -1.07], ["N", -1.24, -0.71, -1.41], ["N", 0.14, 0.07, 2.39], ["B", -1.13, -0.66, 2.12], ["B", -1.16, -2.1, -1.28], ["B", -2.41, 0.04, -1.27], ["B", -1.13, 2.28, -1.14], ["B", 1.42, -2.12, -1.13], ["B", 0.13, 1.52, 2.4], ["B", 1.39, -0.66, 2.4], ["B", 1.36, 2.26, -1.1], ["B", 2.66, 0.04, -1.09], ["N", -2.38, 1.51, -1.14], ["N", 0.12, -2.82, -1.15], ["N", 2.63, 1.51, -1.06]]}}}, "notes": {"on all the methods": ["Charges from +2 to −2 were calculated, in a supercell of 96 atoms whose images lie 9.9 Å apart. There, at one mean-value k-point, away from Γ, VASP relaxed 60 defect structures with PBEsol, and then, with r²SCAN+rVV10, the best at each charge that the defect held. A relaxation stops, often at its first step in the second functional, once it is predicted to gain under 4 meV more in the first or 8 meV in the second (16 after its first step), and that gain is counted. One that runs out of steps may have up to 50 meV left. The size correction (after Kumagai and Oba) uses a static permittivity of 3.2 to 6.3 by axis. Of the structures in PBEsol, 40 began from random distortions, at charges of +1, 0, −1 and −2. Where PBEsol left other forms near the best there, the lowest few were relaxed in r²SCAN+rVV10 too. That stage, with its finds carried to nearby charges, lowered the first supercell's own state by 0.11 eV at −2.", "An electron that might trap itself beside it wasn't sought.", "Only the nearest neighbours are listed, so longer bonds may be left out.", "Every value leaves out spin–orbit coupling, which in r²SCAN+rVV10 hardly changes the host's gap.", "The host was relaxed with its symmetry kept. On a coarser k-mesh that both codes took, VASP's gap with the supercell's PAW files differs from our DFT code's in HSE06 by −0.008 eV (−0.1%), and in DD-RSH-CAM by −0.008 eV (−0.1%).", "DD-RSH-CAM's share of exact exchange comes from the electronic permittivity in r²SCAN, and wasn't made self-consistent. Fitted to the screening in the random-phase approximation on r²SCAN's bands, its inverse range is 1.42 Å⁻¹.", "The search can still miss a lower structure. In 91 settled defects of a random sample, twelve further random starting structures at each charge that they held lowered the least energy at some Fermi level by over 0.1 eV in 11, in r²SCAN's first supercell. The median of those falls was 0.4 eV (17% of the gap), and the largest 1.9 eV. Counting unstable charges too, 27 of 424 states fell by over 0.1 eV. This record's values include no such further random structures.", "At a charge of −2, the stage with random starts replaced the search's earlier state, for a gain of under 0.5 eV. That earlier state didn't go on to any larger supercell or hybrid, where it could be the lower. ", "To scale any error here, 0.1 eV is 1.8% of this crystal's gap in HSE06. The tests and other runs of ours that the methods' notes cite mostly used earlier builds of the programs."], "on r²SCAN+rVV10": ["Aligned by the mean electrostatic potential, HSE06's valence-band top lies 0.55 eV below r²SCAN+rVV10's, and its conduction-band bottom 0.21 eV above r²SCAN+rVV10's, whose gap is 4.76 eV with the supercell's settings. Unless it is said below, a deep level stays put while those edges move, so its depth changes by that edge's shift.", "With r²SCAN+rVV10, VASP also relaxed the states that are stable or nearly so in a larger supercell, of 200 atoms whose images lie 12.5 Å apart, and corrected them likewise. That changed their energies by −0.07 eV at +1, −0.07 eV at +1 with the hole trapped, +0.03 eV at 0 and −0.01 eV at −1. The results include those changes, while the structures and the relaxation that follows a capture are the first cell's. Any other charge takes the change of the nearest one that was repeated without a trapped carrier. Counting from the valence-band top, the first cell alone gave (+1/0) at 0.79 eV; (0/−1) at 5.01 eV.", "At the level (+1/0) the hole is localised on a single N (one with 2 B and 1 Sc neighbours). Its energy is taken from the orbital that it empties, in the distorted cell with that orbital filled, since r²SCAN would spread it out, and moves with the valence-band top from r²SCAN to HSE06.", "At a charge of 0, it has 3 N at 1.94 Å, where B had 3 N at 1.44 Å, and lies 1.0 Å off the site. At a charge of −1, with one unpaired electron and 71% of the atoms' spin on one B and one Sc, it has 4 N at 1.96 to 2.39 Å, where B had 3 N at 1.44 Å, and lies 1.1 Å off the site. At a charge of +1 the defect has the localised hole. 46% of its orbital is on one N, with 10% on one Sc and 8% on another N nearby. The first N's 2 bonds to B, of 1.40 Å, lengthen by 0.03 Å, and its bond to Sc, of 1.94 Å, lengthens by 0.13 Å. The N moves 0.78 Å relative to those neighbours.", "The following capture's numbers are only for information, and aren't settled, since the carrier is loosely trapped, and in an earlier test in GaN such a one's emission came out 0.8 eV too low, or 23% of its gap. At a charge of +1 the defect can capture an electron from the conduction-band bottom, which frees 4.63 eV. The atoms then move, by 1.6 amu^½ Å in mass-weighted distance, and give 0.55 eV to phonons, so the emission peaks at 4.08 eV. Of that relaxation, 0.13 eV is the correction for the cell's size, mostly for the ions' polarisation beyond it. The motion and its forces are only those within the cell. By the forces that set off that motion, the phonons' mean energy is 111 meV, and so the Huang–Rhys factor is 4.9. That makes the band 0.58 eV wide at half its height in the cold, and 0.59 eV at 300 K. The two states' parabolas cross 7.6 eV up, which is the classical barrier to capture without light. Any error in HSE06's gap passes into these energies.", "Each layer's mean position in its plane was held, since in a supercell one defect can make whole layers slide, as it couldn't in a large crystal. Where Sc has a partly filled d or f shell, its levels are less sure, since r²SCAN misplaces such a shell.", "N₂ is taken as no richer than at 1000 K and 1 bar, and all else is at 0 K.", "The supercell's shape and volume were held, and the strain around this Sc reaches its images, so the formation energies may be too high or too low.", "In GaN, two holes that spread as far over their neighbours as this one still came out about 0.2 eV too deep, or 6% of its gap, in the larger supercell. HSE06 often makes so wide a gap too narrow, by a few tenths of an eV or, in the widest, by over 2 eV, so levels may lie further from one edge or both than is given, and one just inside the true gap may be missed. The edges' error also passes into the formation energies of charged states, and of those with a shallow or localised carrier.", "The chemical potentials rest on energies at 0 K in r²SCAN+rVV10, by our DFT code, of the elements, the host and any competing phases, each relaxed within its symmetry and searched for lower magnetic states in small cells. Those phases were picked from lists of known and predicted crystals by earlier calculations and learned potentials' estimates, so one may have been missed. Unmeasured cells that seem to be only the host with a little of the guest weren't counted.", "The formation energy depends only on the difference between the two chemical potentials, and other pairs may give the same."], "on HSE06": ["Our DFT code then relaxed the perfect cell and six of the defect's structures in HSE06, on the same lattice but without dispersion forces. The perfect cell's atoms hardly moved. The valence-band top is the perfect cell's highest level, moved by HSE06's step from its k-point to the true top, and the gap of 5.5 eV is HSE06's by our DFT code.", "At each structure's end our DFT code searched for a lower electronic state, with the net spin free. The atoms were held in that search, so it can miss a state that is lower only once they have moved. For the states that count it found none more than 0.03 eV lower.", "With r²SCAN+rVV10, VASP also relaxed the states that are stable or nearly so in a larger supercell, of 200 atoms whose images lie 12.5 Å apart, and corrected them likewise. That changed their energies by −0.07 eV at +1, +0.03 eV at 0 and −0.01 eV at −1. HSE06 wasn't run in that cell, and its energies at those charges are given the same changes. Any other charge takes the change of the nearest one that was repeated without a trapped carrier. Where its own hole is spread and not trapped, that state takes the change of the one without it.", "As the Fermi level rises through the gap, the defect's charge goes from +1 to 0, then −1. (+1/0) lies 0.36 eV above the valence-band top and 5.15 eV below the conduction-band bottom. (0/−1) lies 5.01 eV above the valence-band top and 0.50 eV below the conduction-band bottom.", "Counting from the valence-band top, the study from r²SCAN+rVV10's energies, in the same gap, has (+1/0) at 0.89 eV; (0/−1) at 4.97 eV. That study's energy at a charge of +1 isn't plain r²SCAN's, whose self-interaction tends to spread a carrier. The trapped hole's energy is taken from its orbital, as calculated in the same structure without that carrier.", "At a charge of 0, it has 4 N at 1.94 to 2.36 Å, where B had 3 N at 1.44 Å, and lies 1.0 Å off the site. At a charge of +1, with one unpaired electron and 56% of the atoms' spin on one N, it has 4 N at 1.94 to 2.28 Å, where B had 3 N at 1.44 Å, and lies 1.2 Å off the site. At a charge of −1, with one unpaired electron and 54% of the atoms' spin on one B and one Sc, it has 4 N at 1.96 to 2.34 Å, where B had 3 N at 1.44 Å, and lies 1.1 Å off the site.", "The defect's own relaxation in HSE06 gained 0.03 eV at +2, 0.04 eV at +1, 0.02 eV at 0, 0.02 eV at −1 and 0.03 eV at −2. With self-interaction taken out, the study in r²SCAN traps a hole 0.89 eV from the valence-band top, at a charge of +1. Methods can differ by half an eV or more on such a carrier, even on one structure.", "At a charge of −1 the defect can capture a hole from the valence-band top, which frees 5.01 eV. The atoms then move, by 1.8 amu^½ Å in mass-weighted distance, and give 0.96 eV to phonons, so the emission peaks at 4.05 eV. Of that relaxation, 0.12 eV is the correction for the cell's size, mostly for the ions' polarisation beyond it. The motion and its forces are only those within the cell. By the forces that set off that motion, the phonons' mean energy is 109 meV, and so the Huang–Rhys factor is 8.8. That makes the band 0.77 eV wide at half its height in the cold, and 0.78 eV at 300 K. The two states' parabolas cross 4.2 eV up, which is the classical barrier to capture without light. Any error in HSE06's gap passes into these energies. Stiff modes rule the phonons' mean energy, so the Huang–Rhys factor is a lower bound. This hybrid's light, as it's calculated here, wasn't checked against measurement.", "Each layer's mean position in its plane was held, since in a supercell one defect can make whole layers slide, as it couldn't in a large crystal. Where Sc has a partly filled d or f shell, its levels are less sure, since its starting structures and spins come from semilocal functionals, and a hybrid too can misplace such a shell.", "HSE06 often makes so wide a gap too narrow, by a few tenths of an eV or, in the widest, by over 2 eV, so levels may lie further from one edge or both than is given, and one just inside the true gap may be missed.", "The search can miss holes that are trapped on separate anions, and the hybrid was given a further start for them only where its notes say so, on one choice of atoms. So a state with several holes may lie lower than any here, by some tenths of an eV or more, which would move or add levels on the valence band's side."], "on DD-RSH-CAM": ["Our DFT code then relaxed the perfect cell and six of the defect's structures in DD-RSH-CAM, on the same lattice but without dispersion forces. The perfect cell's atoms hardly moved. The valence-band top is the perfect cell's highest level, moved by DD-RSH-CAM's step from its k-point to the true top, and the gap of 6.7 eV is DD-RSH-CAM's by our DFT code. DD-RSH-CAM's share of exact exchange falls from 100% at short range to 26% at long range, which is the inverse of the crystal's electronic permittivity, and is half way between at 0.3 Å.", "At each structure's end our DFT code searched for a lower electronic state, with the net spin free. The atoms were held in that search, so it can miss a state that is lower only once they have moved. For the states that count it found none more than 0.03 eV lower.", "With r²SCAN+rVV10, VASP also relaxed the states that are stable or nearly so in a larger supercell, of 200 atoms whose images lie 12.5 Å apart, and corrected them likewise. That changed their energies by −0.07 eV at +1, +0.03 eV at 0 and −0.01 eV at −1. DD-RSH-CAM wasn't run in that cell, and its energies at those charges are given the same changes. Any other charge takes the change of the nearest one that was repeated without a trapped carrier. Where its own hole is spread and not trapped, that state takes the change of the one without it.", "As the Fermi level rises through the gap, the defect's charge goes from +1 to 0, then −1. (+1/0) lies 1.03 eV above the valence-band top and 5.70 eV below the conduction-band bottom. (0/−1) lies 5.76 eV above the valence-band top and 0.97 eV below the conduction-band bottom.", "Counting from the valence-band top, the study from r²SCAN+rVV10's energies, in HSE06's gap of 5.5 eV, has (+1/0) at 0.89 eV; (0/−1) at 4.97 eV. That puts (+1/0) 4.63 eV and (0/−1) 0.55 eV below HSE06's conduction-band bottom. That study's energy at a charge of +1 isn't plain r²SCAN's, whose self-interaction tends to spread a carrier. The trapped hole's energy is taken from its orbital, as calculated in the same structure without that carrier.", "At a charge of 0, it has 4 N at 1.93 to 2.36 Å, where B had 3 N at 1.44 Å, and lies 1.0 Å off the site. At a charge of +1, with one unpaired electron and 66% of the atoms' spin on one N, it has 4 N at 1.93 to 2.29 Å, where B had 3 N at 1.44 Å, and lies 1.2 Å off the site. At a charge of −1, with one unpaired electron and 55% of the atoms' spin on one B and one Sc, it has 4 N at 1.96 to 2.35 Å, where B had 3 N at 1.44 Å, and lies 1.0 Å off the site.", "The defect's own relaxation in DD-RSH-CAM gained 0.08 eV at +2, 0.11 eV at +1, 0.06 eV at 0, 0.05 eV at −1 and 0.07 eV at −2. With self-interaction taken out, the study in r²SCAN traps a hole 0.89 eV from the valence-band top, at a charge of +1. Methods can differ by half an eV or more on such a carrier, even on one structure.", "At a charge of +1 the defect can capture an electron from the conduction-band bottom, which frees 5.70 eV. The atoms then move, by 1.6 amu^½ Å in mass-weighted distance, and give 0.78 eV to phonons, so the emission peaks at 4.92 eV. Of that relaxation, 0.13 eV is the correction for the cell's size, mostly for the ions' polarisation beyond it. The motion and its forces are only those within the cell. By the forces that set off that motion, the phonons' mean energy is 119 meV, and so the Huang–Rhys factor is 6.6. That makes the band 0.72 eV wide at half its height in the cold, and 0.72 eV at 300 K. The two states' parabolas cross 7.8 eV up, which is the classical barrier to capture without light. Any error in DD-RSH-CAM's gap passes into these energies. Stiff modes rule the phonons' mean energy, so the Huang–Rhys factor is a lower bound. This hybrid's light, as it's calculated here, wasn't checked against measurement.", "Each layer's mean position in its plane was held, since in a supercell one defect can make whole layers slide, as it couldn't in a large crystal. Where Sc has a partly filled d or f shell, its levels are less sure, since its starting structures and spins come from semilocal functionals, and a hybrid too can misplace such a shell.", "The search can miss holes that are trapped on separate anions, and the hybrid was given a further start for them only where its notes say so, on one choice of atoms. So a state with several holes may lie lower than any here, by some tenths of an eV or more, which would move or add levels on the valence band's side."]}, "run_times": ["HSE06 single point, with a search for lower states, in our DFT code (96 atoms): 127 s on 8 vCPUs (AMD EPYC).", "HSE06 relaxation, with a search for lower states, in our DFT code, 2 runs (96 atoms): 59 to 925 s each on 8 vCPUs (AMD EPYC, Intel Xeon).", "HSE06 band edges of the host in our DFT code (4 atoms): 4 s on 16 vCPUs (AMD EPYC).", "HSE06 relaxation, with a search for lower states, in our DFT code, 6 runs (96 atoms): 12 to 25 s each on one H200.", "DD-RSH-CAM single point, with a search for lower states, in our DFT code (96 atoms): 214 s on 8 vCPUs (AMD EPYC).", "DD-RSH-CAM relaxation, with a search for lower states, in our DFT code, 2 runs (96 atoms): 92 to 457 s each on 8 vCPUs (AMD EPYC, Intel Xeon).", "DD-RSH-CAM band edges of the host in our DFT code (4 atoms): 5 s on 16 vCPUs (AMD EPYC).", "DD-RSH-CAM relaxation, with a search for lower states, in our DFT code, 6 runs (96 atoms): 22 to 45 s each on one H200.", "HSE06 single point, with a search for lower states, in our DFT code (96 atoms): 8 s on one H200.", "DD-RSH-CAM single point, with a search for lower states, in our DFT code (96 atoms): 11 s on one H200.", "HSE06 single point of a reference in our DFT code, 2 runs (2 to 12 atoms): 19 to 32 s each on 8 vCPUs (AMD EPYC).", "r²SCAN+rVV10 single point, with a search for lower states, in our DFT code, 4 runs (96 atoms): 38 to 48 s each on 8 vCPUs (AMD EPYC).", "r²SCAN+rVV10 single point of a reference in our DFT code, 2 runs (2 to 12 atoms): 7 to 8 s each on 8 vCPUs (AMD EPYC).", "G₀W₀ of the host in our DFT code (4 atoms): 4 s on 32 vCPUs (AMD EPYC).", "G₀W₀ of a doped supercell in our DFT code (96 atoms): 200 s on 16 vCPUs (Intel Xeon)."]}